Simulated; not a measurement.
{"formula": "AgBi3O2(PO4)2", "space_group": "P1", "property": "point defect", "of": {"defect": "N on O's site", "site": ["O", "1a", 0.2132, 0.5123, 0.7303]}, "method": {"name": "r²SCAN supercell at one k-point, searched from several starting structures in PBEsol, corrected for its size, and set against HSE06's band edges", "program": "VASP 6.6.1, with our DFT code for the band edges and the permittivity, and pydefect 0.10.1 for the correction", "known_error": "Twenty-four acceptors' levels were 0.26 eV from measured ones on average, and mostly too deep, and localised holes were up to 0.8 eV too deep; formation energies were 0.5 eV off for Schottky and Frenkel pairs, nearly all in halides, and a like calculation of neutral oxygen vacancies was 0.8 eV off."}, "notes": ["Only the nearest neighbours are listed, so longer bonds may be left out. In such a compound of Bi, HSE06's gap may be too wide as well as too narrow, and the levels' depths err with it. The edges' error also passes into the formation energies of charged states, and of those with a shallow or localised carrier.", "The remaining notes are on the crystal's structure and ground state.", "r²SCAN puts Cu's and Ag's filled d levels too high, so such a compound's gap is typically 0.8 to 1.5 eV too narrow, and can close.", "With spin–orbit coupling a gap in r²SCAN is usually too narrow, so it needn't be nearer the real one than the gap without."], "caution": "Some of these results are doubtful; see the notes after them.", "values": {"host_band_gap_eV": 3.72, "stable_charges": [0, -1], "further_charges_may_be_stable": true, "transition_levels": [{"charges": "0/-1", "above_valence_band_eV": 1.22, "below_conduction_band_eV": 2.51, "kind": "hole localised at the defect"}], "formation_energy_with_fermi_level_at_valence_band_top_eV": {"0": 4.69, "-1": 5.91}, "formation_energy_with_fermi_level_in_mid_gap_eV": 4.04, "growth_for_these_energies": {"chemical_potentials_from_elements_at_0_K_eV": {"N": -1.03, "O": -0.52}, "in_equilibrium_with": ["elemental Ag", "N₂ gas at 1000 K and 1 bar", "solid AgBi₆O₄(PO₄)₄ (structure by analogy)", "solid Bi₃O₃(PO₄) (structure by analogy)", "solid BiPO₄ from the Materials Project"]}, "unpaired_electrons": {"0": 1, "-1": 0}, "capture_of_a_carrier": {"charge_before": 0, "captures": "electron", "zero_phonon_line_eV": 2.51, "relaxation_energy_eV": 0.99, "mean_phonon_energy_meV": 55, "huang_rhys_factor": null, "classical_barrier_to_nonradiative_capture_eV": 0.58, "emission_peak_if_radiative_eV": 1.51, "emission_width_at_300_K_eV": 0.62}}, "structure": {"cell": {"a": 5.673, "b": 6.636, "c": 6.885, "alpha": 105.64, "beta": 109.56, "gamma": 99.34}, "sites": [["Ag", "1a", 0, 0, 0], ["Bi", "1a", 0.18, 0.5857, 0.072], ["Bi", "1a", 0.4304, 0.1922, 0.7336], ["Bi", "1a", 0.7499, 0.4104, 0.327], ["P", "1a", 0.3911, 0.6506, 0.6555], ["P", "1a", 0.8098, 0.9665, 0.4295], ["O", "1a", 0.2112, 0.6411, 0.4251], ["O", "1a", 0.2132, 0.5123, 0.7303], ["O", "1a", 0.3527, 0.3189, 0.064], ["O", "1a", 0.5036, 0.8876, 0.8157], ["O", "1a", 0.5965, 0.0818, 0.4408], ["O", "1a", 0.6054, 0.5406, 0.6436], ["O", "1a", 0.6696, 0.7254, 0.2754], ["O", "1a", 0.8249, 0.3502, 0.0138], ["O", "1a", 0.9751, 0.0839, 0.3334], ["O", "1a", 0.9912, 0.9746, 0.6555]], "relaxed_in": "r²SCAN", "starting_structure": "a guess, made by putting other elements into another crystal's structure, and relaxing or resizing it with learned potentials"}, "ground_state": {"method": "r²SCAN", "program": "our DFT code", "energy_above_hull_meV_per_atom": 5, "magnetic_order": "none"}, "notes_on_the_results": {"notes": ["Charges from +1 to −1 were calculated, in a supercell of 80 atoms whose images lie 10.8 Å apart. There, at one mean-value k-point, away from Γ, VASP relaxed ten defect structures with PBEsol, and then, with r²SCAN, the best at each charge that the defect held. A relaxation stops, often at its first step in the second functional, once it is predicted to gain under 4 meV more in the first or 8 meV in the second, and that gain is counted. One that runs out of steps may have up to 50 meV left. The size correction (after Kumagai and Oba) uses a static permittivity of 17 to 32 by axis. Of three sites it is on the one that is lowest at a charge of −1, by 0.05 and 0.30 eV in PBEsol. Its other charges were started only there, and on another site its levels may differ. Of the ten sites that O has, only three were calculated.", "Aligned by the mean electrostatic potential, HSE06's valence-band top lies 0.85 eV below r²SCAN's, and its conduction-band bottom 0.29 eV above r²SCAN's, whose gap is 2.58 eV with the supercell's settings. These values leave out spin–orbit coupling, which narrows the ground state's gap by 0.46 eV. Unless it is said below, a deep level stays put while those edges move, so its depth changes by that edge's shift.", "At the level (0/−1) the hole is localised on a single Ag (one with 4 O neighbours). Its energy is taken from the orbital that it empties, in the distorted cell with that orbital filled, since r²SCAN would spread it out, and moves with the valence-band top from r²SCAN to HSE06. It isn't known whether the defect can turn positive, since no starting structure put a second hole into the first one's distortion.", "At a charge of −1, it has 1 P at 1.61 Å and 1 Bi at 2.22 Å, where O had 1 P at 1.56 Å and 1 Bi at 2.35 Å. At a charge of 0 the defect has the localised hole. 70% of its orbital is on one Ag, with 6% on one O nearby. The Ag's 4 bonds to O, of 2.28 to 2.49 Å, shorten by between 0.07 and 0.29 Å. The Ag moves 0.37 Å relative to those neighbours.", "By these energies the crystal can't form from O₂ at 1000 K and 1 bar (−1.10 eV for O), so, of the growths that its competing phases allow, the one that needs the least of that gas is taken, whether or not it is the best. These energies put the crystal 5 meV per atom above its competing phases of other formulas, which is within the functional's error, so it is taken as level with them, which narrows the chemical potentials' range or fixes them.", "At a charge of 0 the defect can capture an electron from the conduction-band bottom, which frees 2.51 eV. The atoms then move, by 5.7 amu^½ Å in mass-weighted distance, and give 0.99 eV to phonons, so the emission peaks at 1.51 eV. Of that relaxation, 0.30 eV is the correction for the cell's size, mostly for the ions' polarisation beyond it. The motion and its forces are only those within the cell. By the forces that set off that motion, the phonons' mean energy is 55 meV, and so the Huang–Rhys factor is 18. That makes the band 0.55 eV wide at half its height in the cold, and 0.62 eV at 300 K. The two states' parabolas cross 0.58 eV up, which is the classical barrier to capture without light. Any error in HSE06's gap passes into these energies. Stiff modes rule the phonons' mean energy, and far softer ones the atoms' motion, so that Huang–Rhys factor can't be trusted. The electron is taken from its band's edge, though by this method it first traps itself in this crystal, by 0.75 eV, which would lower the zero-phonon line by as much. In our tests in GaN, this method's emission peaks were 0.15 to 0.9 eV too low.", "By this method a hole also traps itself in the perfect crystal, by 0.95 eV, so no more than the rest of its depth binds it to the defect."]}, "run_times": {"this_property": ["Our DFT code, r²SCAN single point (16 atoms, 48 k-points): 19 s on 4 vCPUs (AMD EPYC).", "Our DFT code, HSE06 single point with band energies (16 atoms, 48 k-points, bands at 3 k-points): 3.0 min on 16 vCPUs (AMD EPYC).", "Our DFT code, r²SCAN single point with band energies (16 atoms, 100 k-points, bands at 4 k-points): 12 s on 16 vCPUs (AMD EPYC).", "Our DFT code, r²SCAN DFPT Γ-point phonons, permittivity and Born charges with their ground state (16 atoms, 80 k-points, further k-points of its own for the field's response): 92 s on 16 vCPUs (AMD EPYC).", "pydefect, finite-size charge corrections, 18 runs: 2 to 3 s each on 4 vCPUs (AMD EPYC), summing to 51 s.", "Its runs, timed or not, include those on the perfect crystal, and any on an element, but not those behind its hull of competing phases."]}}